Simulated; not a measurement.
{"formula": "Ba2Cu2NpS5", "space_group": "C2/m", "property": "Mössbauer parameters", "of": {"nucleus": "237Np"}, "method": {"name": "r²SCAN", "program": "dft", "known_error": "In our tests its isomer shifts missed 6 measured ones by 6 mm/s on average, of a range of 92."}, "notes": ["The parameters are for atoms at rest. They are calculated with harder PAW data than usual. Velocities are for the γ ray of 59.54 keV. The coupling is eQVzz, for the ground level's tabulated quadrupole moment Q of +3886 mb (Stone, IAEA, INDC(NDS)-0833, 2021).", "The isomer shift is against NpAl₂, from the density at the nucleus by a straight line that is fitted to the measured shifts of 6 sites. So few sites, of which only one is in a metal, make the known error itself unsure. The one of Np(VI) was missed by 16 mm/s when it was left out of the fit. We haven't compared this nucleus's calculated couplings with measured ones.", "Spin–orbit coupling is left out, which can move the gradients at and beside Np. In our tests it moved some heavy elements' by next to nothing, and Bi's in Bi₂Se₃ by over half.", "The gradients are those of the magnetic state, whose order, uneven filling of the orbitals or slight distortion can give a site a gradient or an asymmetry that the structure's symmetry forbids.", "The remaining notes are on the crystal's structure and ground state.", "A partly filled 5f shell has several states in r²SCAN, and a calculation can end in one that is up to 0.1 eV per atom above the lowest, with another gap and another ranking of the magnetic orders.", "The ground state's moments on neptunium are the spins alone, without the orbital moments that spin–orbit coupling brings. The real moments on neptunium, and their order, may be quite different, or they may vanish.", "r²SCAN puts the filled 5f levels of neptunium too high and the empty ones too low, so the real gap may be much wider than r²SCAN's.", "With spin–orbit coupling a gap in r²SCAN is usually too narrow, so it needn't be nearer the real one than the gap without.", "r²SCAN can choose the wrong magnetic order, or give one to a crystal that really has none."], "caution": "The crystal's structure or ground state is in some doubt; see the notes after the results.", "structure": {"cell": {"a": 13.639, "b": 4.076, "c": 9.35, "beta": 115.97}, "sites": [["Ba", "4i", 0.1769, 0, 0.6986], ["Cu", "4i", 0.4472, 0, 0.7025], ["Np", "2a", 0, 0, 0], ["S", "2d", 0, 0.5, 0.5], ["S", "4i", 0.1432, 0, 0.3071], ["S", "4i", 0.3891, 0, 0.0649]], "relaxed_in": "r²SCAN", "starting_structure": "a calculated one, made by putting other elements into a structure from the Materials Project or the Crystallography Open Database and relaxing it with the learned potential PET-OMat"}, "values": {"sites": {"Np": {"isomer_shift_mm_per_s": 3, "quadrupole_coupling_mm_per_s": null}}}, "ground_state": {"method": "r²SCAN", "program": "dft", "energy_above_hull_meV_per_atom": 0, "magnetic_order": "antiferromagnetic", "kind_of_order_is_decided_in_this_method": false}, "notes_on_the_results": {"notes": ["At Np the calculation gives a quadrupole coupling eQVzz of +27.49 mm/s, from Vzz = +14.1 at 81° to its shortest bond (to S) and η = 0.52, with Vzz in 10²¹ V/m².", "No quadrupole coupling is given as a value, since the f shell may be partly filled, and this calculation can't be relied on for which of its orbitals are filled.", "No hyperfine field is given, since at Np it usually comes mostly from the 5f electrons' orbital moment, which needs spin–orbit coupling.", "The remaining notes are on the crystal's structure and ground state.", "The magnetic order is undecided, since the lowest states are too close to rank with confidence.", "The gap depends on the order: in r²SCAN and on the same k-points, another state, with a net moment of 3.0 μB per formula unit, has a gap that is 0.07 eV narrower."]}, "run_times": {"this_property": ["r²SCAN single point with electric field gradients (20 atoms, 96 k-points, spin-polarised, 800 eV cutoff): 1.8 min on 16 vCPUs (AMD EPYC)."]}}